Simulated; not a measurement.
{"formula": "TlSrMnCl6", "space_group": "P-3", "property": "effective masses", "method": {"name": "r²SCAN+U+rVV10 without spin–orbit coupling or phonons, as the bare bands' conductivity masses, averaged over each edge's carriers at 300 K", "program": "The DFT code and BoltzTraP2 26.3.1"}, "notes": ["A carrier's mass is the harmonic mean over directions.", "The distance to the next band is the least at one k-point, among the states within 0.1 eV of the edge.", "The moments are held in their order, which a real crystal may have lost at 300 K. Another order, even of nearly the same energy, can halve or double a heavy mass.", "These masses can depend strongly on the U, and with the same U two codes differed by a quarter in one of our tests. Real carriers in such a crystal may hop as small polarons, which are left out.", "Coordinates of k are in the reciprocal axes of the conventional cell.", "The remaining notes are on the crystal's structure and ground state.", "In our tests on five chlorides and bromides, the gap in r²SCAN with a U was up to 1.5 eV too narrow.", "r²SCAN+U+rVV10 can choose the wrong magnetic order, or give one to a crystal that really has none."], "caution": "Some of these results are doubtful; see the notes after them.", "structure": {"cell": {"a": 6.986, "c": 11.94}, "sites": [["Tl", "1a", 0, 0, 0], ["Tl", "1b", 0, 0, 0.5], ["Sr", "2d", "1/3", "2/3", 0.2084], ["Mn", "2d", "1/3", "2/3", 0.7324], ["Cl", "6g", 0.0062, 0.3868, 0.6432], ["Cl", "6g", 0.066, 0.7173, 0.8846]], "relaxed_in": "r²SCAN+U+rVV10 (U = 1.7 eV on Mn)", "starting_structure": "a calculated one from the Alexandria database"}, "values": {"electron_mass_mₑ": 2.6, "electron_masses_by_direction_mₑ": {"in the ab plane": 1.9, "along c": 8.7}, "electron_density_of_states_mass_mₑ": 2.1, "effective_density_of_conduction_states_at_300_K_per_cm3": 7.5e+19, "conduction_bottom_at": "A", "distance_to_the_next_conduction_band_of_its_spin_eV": 3.49, "hole_mass_mₑ": 4.6, "hole_masses_by_direction_mₑ": {"in the ab plane": 4.0, "along c": 7.0}, "hole_density_of_states_mass_mₑ": 9.8, "effective_density_of_valence_states_at_300_K_per_cm3": 7.7e+20, "valence_top_at": "near k = (0.04, 0.24, 0.39)", "distance_to_the_next_valence_band_of_its_spin_eV": 0.04}, "ground_state": {"method": "r²SCAN+U+rVV10", "program": "dft", "energy_above_hull_meV_per_atom": 83, "magnetic_order": "antiferromagnetic"}, "notes_on_the_results": {"notes": ["The remaining notes are on the crystal's structure and ground state.", "The crystal's relaxation began in space group P-31c with 18 atoms in the primitive cell, and didn't keep that symmetry.", "Against the structure on which the magnetic orders were first compared, the lowest one's relaxation shifts atoms by up to 0.50 Å."], "on_the_method": {"known_error": "We have no test on magnets or on bands as narrow as its holes', whose masses depend strongly on the functional and the U, and whose real carriers often hop as small polarons."}}, "run_times": {"this_property": ["r²SCAN+U+rVV10 single point with band energies, 6 runs (18 atoms, 81 k-points, spin-polarised): from 24 s (bands at 28 k-points) to 4.0 min (bands at 320 k-points) on 16 vCPUs, summing to 11 min.", "BoltzTraP2, band interpolation and Boltzmann transport (18 atoms, 8 bands, 220 irreducible k-points): 4 s on 4 vCPUs (AMD EPYC).", "Together these used 3.0 vCPU-hours."]}}